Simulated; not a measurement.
{"formula": "Hf2FeCo2IrAl2", "space_group": "P-4m2", "property": "orbital make-up of the electronic states", "method": {"name": "r²SCAN, with Löwdin's projections of the states", "program": "our DFT code", "known_error": "In our tests on 61 crystals, our DFT code and VASP agreed within 0.05 eV on a centre and 1 point on a share nine times in ten, but another choice of orbitals often changes a share by 10 to 60% of itself, and typically moves a centre by 0.1 eV, or by 0.3 for an early metal's d and 0.7 for a metal's p."}, "notes": ["Our DFT code projects the states on free atoms' orbitals, made orthogonal by Löwdin's method, and our own script averages over energy, so counts and shares are approximate.", "A shell's centre is the mean energy of the middle 80% of its filled states, over all its element's atoms, and its marks are the means around their 10% and 90% points. Its count includes its share of the bonds, so a formally empty shell has one too.", "Energies are from the Fermi level, and states are counted down to −12 eV, or −17 for Hf 5d and Al 3p. A shell may have gaps between its marks, so its centre is a mean and needn't be a level. Weight in a distant band can pull a mark far out, and the centre too.", "Densities of states are of both spins, and are converged to about 5%, except beside narrow peaks and in dips. Those at the Fermi level are averaged over about 0.1 eV, so beside a steep edge they take in its tail.", "The rest of the states lies in shells that aren't named, such as most elements' outer s, or in no orbital, as between the atoms. Most metals' empty p shells aren't projected on, so their neighbours' counts and shares take in part of that weight.", "These states are calculated without spin–orbit coupling, which would split Hf 5d and Ir 5d.", "The remaining notes are on the crystal's structure and ground state.", "r²SCAN puts the magnetic metals Cr, Fe and Co too low in energy beside many of their compounds, so one that has been made can seem unstable, most of all where that element is among its competing phases.", "r²SCAN can give a metal moments that are too large, or that the real one lacks, and can choose the wrong order."], "caution": "The crystal's structure or ground state is in some doubt; see the notes after the results.", "structure": {"cell": {"a": 4.299, "c": 6.139}, "sites": [["Hf", "2g", 0, 0.5, 0.2404], ["Fe", "1a", 0, 0, 0], ["Co", "1b", 0.5, 0.5, 0], ["Co", "1d", 0, 0, 0.5], ["Ir", "1c", 0.5, 0.5, 0.5], ["Al", "2g", 0, 0.5, 0.7554]], "relaxed_in": "r²SCAN", "starting_structure": "a calculated one from the Open Quantum Materials Database"}, "values": {"filled_shells": {"Hf 5d": {"electrons_per_atom": 3.2, "centre_eV": -2.8, "lower_mark_eV": -5.7, "upper_mark_eV": -0.8}, "Fe 3d": {"electrons_per_atom": 7.0, "centre_eV": -1.34, "lower_mark_eV": -3.0, "upper_mark_eV": -0.5}, "Co 3d": {"electrons_per_atom": 7.9, "centre_eV": -1.95, "lower_mark_eV": -3.6, "upper_mark_eV": -0.8}, "Ir 5d": {"electrons_per_atom": 8.0, "centre_eV": -3.34, "lower_mark_eV": -5.1, "upper_mark_eV": -1.4}, "Al 3p": {"electrons_per_atom": 2.4, "centre_eV": -3.38, "lower_mark_eV": -6.0, "upper_mark_eV": -0.9}}, "states_at_the_fermi_level_per_eV_per_atom": 0.25, "mean_states_per_eV_per_atom_in_ranges_from_the_fermi_level": {"−1.5 to 0 eV": 1.2, "−0.3 to 0 eV": 0.31, "0 to 0.3 eV": 0.24, "0 to 1.5 eV": 0.35}, "shares_at_the_fermi_level_percent": {"Co 3d": 25, "Fe 3d": 21, "Hf 5d": 19, "Al 3p": 15, "Ir 5d": 9, "the rest": 11}, "states_at_the_fermi_level_per_eV_per_atom_of_its_element": {"Hf 5d": 0.19, "Fe 3d": 0.42, "Co 3d": 0.24, "Ir 5d": 0.18, "Al 3p": 0.15}}, "ground_state": {"method": "r²SCAN", "program": "our DFT code", "energy_above_hull_meV_per_atom": 51, "magnetic_order": "antiferromagnetic", "kind_of_order_is_decided_in_this_method": false}, "notes_on_the_results": {"notes": ["Within 1.5 eV of the Fermi level the density of states, per eV and atom and averaged over about 0.1 eV, is highest (1.83) at −1.35 eV. Within 1.5 eV of the Fermi level it is lowest (0.24) at +0.15 eV.", "The remaining notes are on the crystal's structure and ground state.", "The magnetic order is undecided, since the lowest states are too close to rank with confidence.", "In its magnetic order, a distortion strains the crystal by up to 0.7%, which is averaged out in the structure that is given."]}, "run_times": {"this_property": ["Our DFT code, r²SCAN single point with density of states (16 atoms, 6×6×6 k-mesh, 11×11×11 k-mesh for the density of states, spin-polarised): 4.6 min on 16 vCPUs (AMD EPYC)."]}}